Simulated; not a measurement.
{"formula": "Au5Sn6", "space_group": "C2/m", "property": "orbital make-up of the electronic states", "method": {"name": "r²SCAN, with Löwdin's projections of the states", "program": "our DFT code", "known_error": "In our tests on 61 crystals, our DFT code and VASP agreed within 0.05 eV on a centre and 1 point on a share nine times in ten, but another choice of orbitals often changes a share by 10 to 60% of itself, and typically moves a centre by 0.1 eV, or by 0.3 for an early metal's d and 0.7 for a metal's p."}, "notes": ["Our DFT code projects the states on free atoms' orbitals, made orthogonal by Löwdin's method, and our own script averages over energy, so counts and shares are approximate.", "A shell's centre is the mean energy of the middle 80% of its filled states, over all its element's atoms, and its marks are the means around their 10% and 90% points. Its count includes its share of the bonds, so a formally empty shell has one too.", "Energies are from the Fermi level, and states are counted down to −12 eV, or −17 for Sn 5s and Sn 5p. A shell may have gaps between its marks, so its centre is a mean and needn't be a level. Weight in a distant band can pull a mark far out, and the centre too.", "Densities of states are of both spins, and are converged to about 5%, except beside narrow peaks and in dips. Those at the Fermi level are averaged over about 0.1 eV, so beside a steep edge they take in its tail.", "The rest of the states lies in shells that aren't named, such as most elements' outer s, or in no orbital, as between the atoms. Most metals' empty p shells aren't projected on, so their neighbours' counts and shares take in part of that weight.", "These states are calculated without spin–orbit coupling, which would split Au 5d and Sn 5p."], "structure": {"cell": {"a": 6.665, "b": 11.567, "c": 7.487, "beta": 107.37}, "sites": [["Au", "2a", 0, 0, 0], ["Au", "4g", 0, 0.3694, 0], ["Au", "4h", 0, 0.185, 0.5], ["Sn", "4i", 0.2006, 0, 0.7237], ["Sn", "8j", 0.2155, 0.1855, 0.2183]], "relaxed_in": "r²SCAN", "starting_structure": "a calculated one from the Alexandria database"}, "values": {"filled_shells": {"Au 5d": {"electrons_per_atom": 9.6, "centre_eV": -5.06, "lower_mark_eV": -6.2, "upper_mark_eV": -3.8}, "Sn 5s": {"electrons_per_atom": 1.7, "centre_eV": -6.95, "lower_mark_eV": -9.7, "upper_mark_eV": -1.8}, "Sn 5p": {"electrons_per_atom": 2.5, "centre_eV": -3.33, "lower_mark_eV": -7.1, "upper_mark_eV": -0.5}}, "states_at_the_fermi_level_per_eV_per_atom": 0.41, "mean_states_per_eV_per_atom_in_ranges_from_the_fermi_level": {"−1.5 to 0 eV": 0.41, "−0.3 to 0 eV": 0.42, "0 to 0.3 eV": 0.41, "0 to 1.5 eV": 0.41}, "shares_at_the_fermi_level_percent": {"Sn 5p": 70, "Sn 5s": 10, "Au 5d": 9, "the rest": 12}, "states_at_the_fermi_level_per_eV_per_atom_of_its_element": {"Au 5d": 0.085, "Sn 5s": 0.072, "Sn 5p": 0.52}}, "ground_state": {"method": "r²SCAN", "program": "our DFT code", "energy_above_hull_meV_per_atom": 76, "magnetic_order": "none"}, "notes_on_the_results": {"notes": ["Within 1.5 eV of the Fermi level the density of states, per eV and atom and averaged over about 0.1 eV, is highest (0.46) at −1.30 eV. Within 1.5 eV of the Fermi level it is lowest (0.34) at −0.85 eV."]}, "run_times": {"this_property": ["Our DFT code, r²SCAN single point with density of states (11 atoms, 245 k-points, 1,296-point k-mesh for the density of states): 59 s on 16 vCPUs (Intel Xeon)."]}}